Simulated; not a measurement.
{"formula": "SrRh5P3", "space_group": "Cmcm", "property": "optical response and colour of a metal", "method": {"name": "r²SCAN", "program": "dft", "known_error": "In our tests on 21 metals, its reflectance near 633 nm missed the measured one by 4 percentage points in the median, but by 19 to 28 in copper, TiN and AuAl₂, and in an earlier test by 38 in VN."}, "notes": ["The spectrum is that of independent particles, without local fields or spin–orbit coupling. The free electrons' damping isn't calculated, but taken as 0.1 eV. The transitions between bands are smeared by 0.1 eV, and their lifetimes, which would smooth peaks and dips, are left out.", "A reflectance is a flat surface's at normal incidence, and the colour is that of its mirror reflection in daylight. They and ε are means over polarisations. The film is free-standing and has that mean ε, and the sunlight is AM1.5G. The sphere is far smaller than the wavelength, and a value for a range is a mean over photon energy.", "The lowest plasmon is taken as the first energy at which ε₁ rises through zero with an ε₂ under 2, or under 5 if that zero is sharp. The strongest peak of energy loss can lie far higher. Over 8 eV ε₁ often grazes zero, so the plasmon can be many eV wide, and another zero could have counted. Its energy hasn't been tested against measurement."], "values": {"unscreened_plasma_energy_of_free_electrons_eV": 2.05, "least_unscreened_plasma_energy_over_polarisations_eV": 1.88, "polarisation_of_plasmon_and_onset": "along a", "lowest_plasmon_eV": 17.54, "interband_onset_eV": null, "reflectance_percent": {"450 nm": 50, "550 nm": 54, "633 nm": 53, "650 nm": 53}, "permittivity_at_633_nm": {"ε1": 4.8, "ε2": 23}, "interband_ε2": {"0.5 eV": 63, "0.75 eV": 44, "1 eV": 33, "1.25 eV": 24, "1.5 eV": 25, "2 eV": 23, "3 eV": 14, "5 eV": 6.3}, "colour_CIELAB": {"L*": 78, "a*": -1, "b*": 3, "C*": 3}, "sunlight_absorbed_by_an_opaque_piece_percent": 46, "daylight_through_a_10_nm_film_percent": 21, "width_of_hyperbolic_range_eV": 0.0, "absorption_of_a_small_sphere_in_water_um2_per_um3": {"400 to 700 nm": 14, "700 to 1350 nm": 4.7}, "mean_interband_ε2_from_800_to_2500_nm": 35}, "structure": {"cell": {"a": 3.891, "b": 12.095, "c": 12.194}, "sites": [["Sr", "4c", 0, 0.1549, 0.25], ["Rh", "4a", 0, 0, 0], ["Rh", "8f", 0, 0.2078, 0.5729], ["Rh", "8f", 0, 0.4388, 0.14], ["P", "4c", 0, 0.888, 0.25], ["P", "8f", 0, 0.388, 0.5423]], "relaxed_in": "r²SCAN", "starting_structure": "a calculated one from the Alexandria database"}, "ground_state": {"method": "r²SCAN", "program": "dft", "energy_above_hull_meV_per_atom": 78, "magnetic_order": "none"}, "notes_on_the_results": {"notes": ["The free electrons' plasma energy is 2.05 eV (2.2 along a, 2.0 along b and 1.9 along c). The plasmon is given for light polarised along a, where the crystal conducts best. That polarisation's ε₁ first rises through zero at 0.25 eV, but with an ε₂ of 87 that is too damped to count as a plasmon. The lowest zero that is sharp, or has little loss, is the plasmon at 17.54 eV.", "For light polarised along a, the ε₂ of the transitions between bands is already over 1 at 0.3 eV, the lowest energy that is looked at, so no onset is given. A clear window, in which it stays under 1 just above the plasmon, is looked for only where the plasmon lies under 5 eV.", "At 633 nm, by axis, ε is 4.6 + 21i along a, −0.45 + 29i along b and 10 + 20i along c. Depending on the polarisation, it reflects 51% along a, 60% along b and 48% along c, a contrast of 11 points by the unrounded values.", "The absorption of a small sphere of it in water has no strong, clear peak between 0.5 and 5 eV, but rises to 58 μm² per μm³ by 5 eV. The sphere's plasmon needs ε₁ near −3.5 and a small ε₂.", "From 1.95 eV to 3.13 eV, ε₁ is negative for one polarisation and positive for another, and that is the widest of several such stretches. But to count as hyperbolic it has to be larger in size than ε₂ in both, and no such range is 0.05 eV wide. Within that stretch it comes nearest at 2.80 eV, where ε is 2.7 + 14i along a, −3.9 + 15i along b and 0.08 + 16i along c."]}, "run_times": {"this_property": ["r²SCAN single point with independent-particle optics (18 atoms, 216 k-points, 108-point k-mesh for the optics, 258 bands, k·p interpolation between the k-points): 86 s on 16 vCPUs (Intel Xeon)."]}}